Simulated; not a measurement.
{"formula": "BaSr3Ag4", "space_group": "Pm", "property": "electric field gradients and quadrupole couplings", "method": {"name": "r²SCAN", "program": "dft", "known_error": "In our tests on 74 crystals, 83 quadrupole couplings of various elements lay typically 10% from the measured ones, and within 25% four times in five, though small ones can be far off."}, "notes": ["The gradients are for atoms at rest. Vzz is the tensor's principal value of largest size. A coupling is the size of eQVzz/h, for the isotope's tabulated quadrupole moment Q (Stone, IAEA, INDC(NDS)-0833, 2021). A site's number counts its element's sites in the structure's order."], "caution": "Some of these results are doubtful; see the notes after them.", "structure": {"cell": {"a": 6.443, "b": 4.812, "c": 8.448, "beta": 90.59}, "sites": [["Ba", "1a", 0, 0, 0], ["Sr", "1a", 0.239, 0, 0.4993], ["Sr", "1b", 0.5001, 0.5, 0.1418], ["Sr", "1b", 0.7378, 0.5, 0.6348], ["Ag", "1a", 0.4912, 0, 0.8471], ["Ag", "1a", 0.7458, 0, 0.3597], ["Ag", "1b", 0.261, 0.5, 0.7795], ["Ag", "1b", 0.9851, 0.5, 0.2946]], "relaxed_in": "r²SCAN", "starting_structure": "a calculated one from the Materials Project"}, "values": {"sites": {"Ba": {"Vzz_1e21_V_per_m2": -5.37, "asymmetry": 0.78, "Vzz_axis": "towards a neighbouring Ag", "isotope": "137Ba", "quadrupole_coupling_size_MHz": 30.7, "highest_NQR_line_MHz": 16.8}, "Sr1": {"Vzz_1e21_V_per_m2": -2.69, "asymmetry": 0.98, "isotope": "87Sr", "quadrupole_coupling_size_MHz": 19.9, "highest_NQR_line_MHz": 3.03}, "Sr2": {"Vzz_1e21_V_per_m2": 3.32, "asymmetry": 0.83, "isotope": "87Sr", "quadrupole_coupling_size_MHz": 24.5, "highest_NQR_line_MHz": 3.85}, "Sr3": {"Vzz_1e21_V_per_m2": 3.13, "asymmetry": 0.75, "isotope": "87Sr", "quadrupole_coupling_size_MHz": 23.1, "highest_NQR_line_MHz": 3.67}, "Ag1": {"Vzz_1e21_V_per_m2": -6.0, "asymmetry": 0.43}, "Ag2": {"Vzz_1e21_V_per_m2": 4.71, "asymmetry": 0.87}, "Ag3": {"Vzz_1e21_V_per_m2": 6.21, "asymmetry": 0.26}, "Ag4": {"Vzz_1e21_V_per_m2": 6.66, "asymmetry": 0.32}}}, "ground_state": {"method": "r²SCAN", "program": "dft", "energy_above_hull_meV_per_atom": 4, "magnetic_order": "none"}, "notes_on_the_results": {"notes": ["At Sr1, Sr2, Sr3, Ag1, Ag2, Ag3 and Ag4, a coarser mesh of k-points may change the gradient by up to a quarter, or by 0.04 × 10²¹ V/m² where it is small.", "Where the asymmetry is near 1, Vzz's sign and axis say little."]}, "run_times": {"this_property": ["r²SCAN single point with electric field gradients, 2 runs (8 atoms): 40 s (700 k-points) and 52 s (1,512 k-points) on 16 vCPUs (AMD EPYC)."]}}